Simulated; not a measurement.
{"film": "porous organosilicate glass (SiCOH) with two methyl groups to three Si", "guest": "Bi", "charge": "0", "method": "Plane-wave PAW DFT in our DFT code, at Γ, in fixed periodic cells with one added atom of the guest. Many starts were proposed by a learned potential, and r²SCAN found every structure here, with a cutoff of 330 eV, coarse grids and a held total spin. Energies are single points at those structures, with a free spin and the program's search for lower electronic states, in r²SCAN, r²SCAN+rVV10 and PBEsol at 570 eV, and in HSE06 and DD-PBE0 at 510 eV. (The cutoffs are smooth, and the program's warnings quote their upper ends, 10% higher.) Another method may prefer another site, spin or path than r²SCAN's. DD-PBE0 is PBE0 with 1/ε∞ of exact exchange, here 0.54. A full shell with a wide gap was tested for a magnetic state only in r²SCAN. There is no spin–orbit coupling, and no thermal or zero-point term. A cell's highest filled and lowest empty Kohn–Sham levels are given where they lie at the guest, shifted for its images, which can put them outside the gap.", "cells": "The film is modelled by 5 periodic cells, with no surface, which were chosen from 12 for a low energy and a wide gap. Each was built from chosen groups, with no dangling bond, by Wooten, Winer and Weaire's bond switching on our own rough springs, at a chosen 1.12 g/cm³ and around a pore about 1 nm wide, so its chemistry is assumed, and a deposited film has more defects. The learned potential PET-MAD-S 1.6 then relaxed each, with or without a brief anneal, and kept whichever of 50 or more local disturbances lowered it, and r²SCAN+rVV10 relaxed it to zero stress. This record uses 3 of them.", "check_against_measurements": "This film and charge haven't been checked. In the method's main check, which it missed, singly charged ions' barriers in SiO₂ and As₂Se₃ were about a quarter too low. Six looser comparisons were from 56% too low to 31% too high, and four disputed or doubtful measurements were missed by factors of 2 to 9.", "known_errors": "Cells' barriers scatter by a median 21% of their mean. A missed chain leaves a barrier too high, and a missed site too low. Searched twice as hard from another seed, 11 barriers under 2.8 eV moved by a mean of 7% (37% at worst). Higher ones are usually too high: 11 moved by a mean of 12% (39% at worst), mostly downwards. The RPA, at r²SCAN's structures, differed from 113 full shells' barriers by a mean of 4%, and VASP's r²SCAN from 14 barriers by 1%. In cells four times as large, 9 barriers at charge +1 moved by a mean of 1.4%, and 3 other saddles weren't found again. Real films have rarer and deeper traps, and other defects, than a few small cells do.", "film_alone": {"atoms_in_a_cell": {"Si": 27, "C": 18, "O": 45, "H": 54}, "density_g_per_cm3": 1.29, "r²SCAN_permittivity_at_Γ_as_a_median_of_three_cells": {"static": 2.59, "optical": 1.85}, "gap_at_Γ_eV": {"r²SCAN": 6.39, "r²SCAN+rVV10": 6.26, "PBEsol": 5.65, "HSE06": 7.02, "DD-PBE0": 10.24}}, "definitions": "A cell's barrier is the highest top on the lowest chain of hops found that takes the guest from its lowest site to a site at least 10 Å away, and counts from the lowest site. The search, in r²SCAN, pulled the guest from the low sites in many directions, ran elastic bands between some of them, converged the saddles that mattered, and relaxed to both sides of each. The other methods were run only at the first site and r²SCAN's one or two highest tops, so they can miss their own highest. It's that atom's own barrier, with no field and no other defect. The charge is the whole cell's, and the barrier has no correction for its images. The film's strain energy is that of its atoms as they stand, with the guest taken away, over the untouched film. Its lasting change compares the last site with the first, each emptied and relaxed. Two of the film's atoms count as bonded up to 0.33 Å over their covalent radii's sum, unless both are Si, Ge, B or P and they share two or more N, O or C neighbours. A bond is listed as broken or made only if their distance also changes by over 0.5 Å, and a metal's contacts with metals, Si or Ge aren't listed.", "this_charge's_mean_energy_over_the_stablest_at_mid-gap_eV": {"r²SCAN": 0.0, "HSE06": 0.0}, "mean_barrier_eV": {"r²SCAN": 0.16, "r²SCAN+rVV10": 0.16, "PBEsol": 0.11, "HSE06": 0.16, "DD-PBE0": 0.15}, "methods_spread_percent_of_r²SCAN's": 31, "methods_agree_on_the_cells'_order": true, "rates": {"about": "log₁₀ of the rate a second of such a move, from each method's mean barrier, with an assumed prefactor of 10¹³ a second, no field, and the film and the charge unchanged. An error of 0.2 eV is 1.5 powers of ten at 400 °C.", "100 °C": {"r²SCAN": 10.8, "r²SCAN+rVV10": 10.8, "PBEsol": 11.5, "HSE06": 10.8, "DD-PBE0": 11.0, "r²SCAN's_slowest_and_fastest_cells": [9.3, 12.0]}, "400 °C": {"r²SCAN": 11.8, "r²SCAN+rVV10": 11.8, "PBEsol": 12.2, "HSE06": 11.8, "DD-PBE0": 11.9, "r²SCAN's_slowest_and_fastest_cells": [11.0, 12.5]}}, "by_cell": {"cell 1": {"search": "95 pulls and 2 bands met 31 sites and 11 converged saddles, in 4,333 force calls, of which the last 3,684 gained little or nothing.", "barrier_eV": {"r²SCAN": 0.27, "r²SCAN+rVV10": 0.24, "PBEsol": 0.21, "HSE06": 0.3, "DD-PBE0": 0.28}, "r²SCAN": {"lowest_site": {"film's_bonds_changed": "none", "neighbours_Å": "none (the nearest is H at 3.36)", "guest's_Bader_charge_e": 0.07, "cell's_moment_μB": 3.0, "guest's_Hirshfeld_moment_μB": 2.69, "highest_filled_level": {"over_the_film's_valence_edge_eV": 1.94, "share_on_the_guest": 0.77}, "lowest_empty_level": {"over_the_film's_valence_edge_eV": 4.48, "share_on_the_guest": 0.74}, "film's_strain_energy_eV": 0.01, "atoms_within_3.6_Å_of_the_guest_xyz": "H -2.43 -0.14 2.32; H -0.55 1.78 -2.82; H 2.78 -0.30 -2.10"}, "highest_top": {"distance_from_the_lowest_site_Å": 4.0, "film's_bonds_changed_since_then": "none", "neighbours_Å": "none (the nearest is H at 3.01)", "guest's_Bader_charge_e": 0.07, "cell's_moment_μB": 3.0, "guest's_Hirshfeld_moment_μB": 2.66, "highest_filled_level": {"over_the_film's_valence_edge_eV": 2.2, "share_on_the_guest": 0.72}, "lowest_empty_level": {"over_the_film's_valence_edge_eV": 4.64, "share_on_the_guest": 0.75}, "film's_strain_energy_eV": 0.2, "atoms_within_3.6_Å_of_the_guest_xyz": "H -0.56 -2.49 -1.59; H -1.11 2.76 1.01; H 2.72 0.83 1.66; H 0.42 2.97 1.85"}, "hops": [{"top_eV": 0.27, "neighbours_at_the_top_Å": "none (the nearest is H at 3.01)", "next_site_eV": 0.03, "neighbours_there_Å": "none (the nearest is H at 3.15)", "guest_moves_Å": 6.6, "film's_largest_move_Å": 0.7, "lesser_sites_passed": 1}, {"top_eV": 0.12, "neighbours_at_the_top_Å": "none (the nearest is H at 3.07)", "next_site_eV": 0.04, "neighbours_there_Å": "none (the nearest is H at 3.21)", "guest_moves_Å": 4.1, "film's_largest_move_Å": 1.1, "lesser_sites_passed": 1}, {"top_eV": 0.14, "neighbours_at_the_top_Å": "none (the nearest is H at 2.99)", "next_site_eV": 0.05, "neighbours_there_Å": "none (the nearest is H at 3.20)", "guest_moves_Å": 4.0, "film's_largest_move_Å": 1.2}, {"top_eV": 0.14, "neighbours_at_the_top_Å": "none (the nearest is H at 3.13)", "next_site_eV": 0.03, "neighbours_there_Å": "none (the nearest is H at 3.57)", "guest_moves_Å": 4.5, "film's_largest_move_Å": 0.6}], "film's_bonds_changed_at_the_end": "none", "lasting_change_in_the_film_eV": 0.0}}, "cell 2": {"search": "176 pulls and 5 bands met 21 sites and 5 converged saddles, in 4,078 force calls, of which the last 3,595 gained little or nothing.", "barrier_eV": {"r²SCAN": 0.14, "r²SCAN+rVV10": 0.18, "PBEsol": 0.07, "HSE06": 0.11, "DD-PBE0": 0.11}, "r²SCAN": {"lowest_site": {"film's_bonds_changed": "none", "neighbours_Å": "none (the nearest is H at 3.27)", "guest's_Bader_charge_e": 0.08, "cell's_moment_μB": 3.0, "guest's_Hirshfeld_moment_μB": 2.67, "highest_filled_level": {"over_the_film's_valence_edge_eV": 2.57, "share_on_the_guest": 0.83}, "lowest_empty_level": {"over_the_film's_valence_edge_eV": 4.93, "share_on_the_guest": 0.74}, "film's_strain_energy_eV": 0.0, "atoms_within_3.6_Å_of_the_guest_xyz": "H 0.72 0.97 3.03"}, "highest_top": {"distance_from_the_lowest_site_Å": 9.6, "film's_bonds_changed_since_then": "none", "neighbours_Å": "none (the nearest is H at 2.94)", "guest's_Bader_charge_e": 0.08, "cell's_moment_μB": 3.0, "guest's_Hirshfeld_moment_μB": 2.6, "highest_filled_level": {"over_the_film's_valence_edge_eV": 2.09, "share_on_the_guest": 0.65}, "lowest_empty_level": {"over_the_film's_valence_edge_eV": 4.39, "share_on_the_guest": 0.74}, "film's_strain_energy_eV": 0.02, "atoms_within_3.6_Å_of_the_guest_xyz": "H -1.18 -1.92 1.89; H 0.90 -0.27 2.96; H 1.80 2.16 -1.36; H 0.65 -0.27 -3.10; H -0.25 1.26 -3.04; H -2.95 -1.82 -0.26"}, "hops": [{"top_eV": 0.13, "neighbours_at_the_top_Å": "none (the nearest is H at 3.02)", "next_site_eV": 0.08, "neighbours_there_Å": "none (the nearest is H at 3.09)", "guest_moves_Å": 8.7, "film's_largest_move_Å": 0.1, "lesser_sites_passed": 4}, {"top_eV": 0.14, "neighbours_at_the_top_Å": "none (the nearest is H at 2.94)", "next_site_eV": 0.11, "neighbours_there_Å": "none (the nearest is H at 3.09)", "guest_moves_Å": 2.8, "film's_largest_move_Å": 0.3}], "film's_bonds_changed_at_the_end": "none", "lasting_change_in_the_film_eV": 0.0}}, "cell 3": {"search": "200 pulls and 7 bands met 48 sites and 12 converged saddles, in 5,417 force calls, of which the last 3,569 gained little or nothing.", "barrier_eV": {"r²SCAN": 0.07, "r²SCAN+rVV10": 0.07, "PBEsol": 0.04, "HSE06": 0.08, "DD-PBE0": 0.08}, "r²SCAN": {"lowest_site": {"film's_bonds_changed": "none", "neighbours_Å": "none (the nearest is H at 3.61)", "guest's_Bader_charge_e": 0.05, "cell's_moment_μB": 3.0, "guest's_Hirshfeld_moment_μB": 2.79, "highest_filled_level": {"over_the_film's_valence_edge_eV": 2.36, "share_on_the_guest": 0.9}, "lowest_empty_level": {"over_the_film's_valence_edge_eV": 4.88, "share_on_the_guest": 0.77}, "film's_strain_energy_eV": 0.0, "atoms_within_3.6_Å_of_the_guest_xyz": ""}, "highest_top": {"distance_from_the_lowest_site_Å": 7.8, "film's_bonds_changed_since_then": "none", "neighbours_Å": "none (the nearest is H at 3.35)", "guest's_Bader_charge_e": 0.06, "cell's_moment_μB": 3.0, "guest's_Hirshfeld_moment_μB": 2.72, "highest_filled_level": {"over_the_film's_valence_edge_eV": 2.16, "share_on_the_guest": 0.75}, "lowest_empty_level": {"over_the_film's_valence_edge_eV": 4.67, "share_on_the_guest": 0.76}, "film's_strain_energy_eV": 0.01, "atoms_within_3.6_Å_of_the_guest_xyz": "H 1.99 -2.66 0.46; H -0.02 -2.25 2.51; H -0.95 2.93 -1.43; H 0.41 2.37 -2.42; H -1.03 -1.03 3.29"}, "hops": [{"top_eV": 0.07, "neighbours_at_the_top_Å": "none (the nearest is H at 3.35)", "next_site_eV": 0.01, "neighbours_there_Å": "none (the nearest is H at 3.31)", "guest_moves_Å": 10.0, "film's_largest_move_Å": 0.1, "lesser_sites_passed": 3}], "film's_bonds_changed_at_the_end": "none", "lasting_change_in_the_film_eV": 0.0}}}, "run_times": ["further relaxations at one charge, in r²SCAN at the searches' cutoff, in our DFT code, 3 runs (145 atoms): 111 to 158 s each on one H100.", "a stretch of the search for hops, in r²SCAN at the searches' cutoff, in our DFT code, 3 runs (145 atoms): 1,041 to 1,586 s each on one H100.", "single points in r²SCAN, with the search for lower states, in our DFT code, 7 runs (144 to 145 atoms): 162 to 1,761 s each on 8 vCPUs (AMD EPYC, AMD EPYC 9755, Intel Xeon).", "single points in r²SCAN, then r²SCAN+rVV10, then PBEsol, with the search for lower states, in our DFT code, 8 runs (145 atoms): 302 to 1,294 s each on 8 vCPUs (AMD EPYC, Intel Xeon).", "single points in HSE06, then DD-PBE0, with the search for lower states, in our DFT code, 8 runs (145 atoms): 36 to 56 s each on one H100.", "relaxations of the film with the guest taken out, in r²SCAN at the searches' cutoff, in our DFT code, 3 runs (144 atoms): 90 to 193 s each on 4 vCPUs (AMD EPYC, AMD EPYC 9755)."]}